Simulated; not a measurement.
{"formula": "AsS2", "space_group": "P2_1", "property": "Bader charges", "method": {"name": "r²SCAN+rVV10, with Bader's analysis of the density", "program": "our DFT code", "known_error": "In our tests on over 100 crystals, our DFT code's and VASP's mean charges of an element differed by 0.01 e in the median, and by about 0.3 e at most, in perchlorates, where our DFT code's match a calculation with all the electrons."}, "notes": ["Sites are numbered by element in the order of the structure's list, and are given only where an element's atoms differ by 0.05 e or more.", "A Bader charge is not an oxidation state: in a salt it's usually smaller, and in an alloy it also counts how the atoms share the space.", "Our own script averages the atoms' charges, and gives any maximum of the density on a bond between two like atoms of a non-metal or metalloid to those atoms.", "The remaining notes are on the crystal's structure and ground state.", "The gap in r²SCAN+rVV10 is typically 20 to 30% too narrow, by our tests."], "caution": "The crystal's structure or ground state is in some doubt; see the notes after the results.", "values": {"mean_charges_e": {"As": 0.88, "S": -0.44}, "charges_of_unlike_sites_e": {"As1": 0.87, "As2": 0.9, "As3": 0.91, "As4": 0.85, "S1": -0.6, "S2": -0.61, "S3": -0.3, "S4": -0.29, "S5": -0.58, "S6": -0.58, "S7": -0.27, "S8": -0.29}, "mean_basin_volumes_Å3": {"As": 18.9, "S": 24.6}}, "structure": {"cell": {"a": 7.154, "b": 10.007, "c": 7.923, "beta": 106.17}, "sites": [["As", "2a", 0.0354, 0, 0.3759], ["As", "2a", 0.1107, 0.5092, 0.1562], ["As", "2a", 0.2676, 0.2839, 0.9375], ["As", "2a", 0.4055, 0.2906, 0.4684], ["S", "2a", 0.051, 0.2848, 0.6595], ["S", "2a", 0.0532, 0.2877, 0.1117], ["S", "2a", 0.237, 0.9742, 0.6591], ["S", "2a", 0.2692, 0.0007, 0.2194], ["S", "2a", 0.3186, 0.5055, 0.9783], ["S", "2a", 0.3191, 0.5065, 0.4359], ["S", "2a", 0.3616, 0.7884, 0.6858], ["S", "2a", 0.3956, 0.8155, 0.2457]], "relaxed_in": "r²SCAN+rVV10", "starting_structure": "a calculated one from the Materials Project"}, "ground_state": {"method": "r²SCAN+rVV10", "program": "our DFT code", "energy_above_hull_meV_per_atom": 19, "magnetic_order": "none"}, "notes_on_the_results": {"notes": ["The remaining notes are on the crystal's structure and ground state.", "Only estimates put some other structures of this formula higher, so one may still be lower. They rest partly on a stored DFT result in ABINIT's r²SCAN, shifted by a fit to the scale of our DFT code's r²SCAN+rVV10, and partly on a structure that a learned potential relaxed, and DFT didn't."]}, "run_times": {"this_property": ["Our DFT code, r²SCAN+rVV10 single point with Bader charges (24 atoms, 72 k-points): 50 s on 16 vCPUs (Intel Xeon)."]}}